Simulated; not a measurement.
{"formula": "Ca2Ga3Sn", "space_group": "Cm", "property": "Mössbauer parameters", "of": {"nucleus": "119Sn"}, "method": {"name": "r²SCAN", "program": "dft", "known_error": "In our tests its isomer shifts missed 27 measured ones by 0.12 mm/s on average, and its splittings were typically a quarter off, and too large for tin(II)."}, "notes": ["The parameters are for atoms at rest. Velocities are for the γ ray of 23.87 keV. The splitting has the sign of eQVzz, for the excited level's tabulated quadrupole moment Q of −132 mb (Stone, IAEA, INDC(NDS)-0833, 2021).", "The isomer shift is against CaSnO₃ or SnO₂, from the density at the nucleus by a straight line that is fitted to the measured shifts of 27 sites. How well it ranks similar crystals hasn't been tested.", "Spin–orbit coupling is left out, which can move the gradients at and beside Sn. In our tests it moved some heavy elements' by next to nothing, and Bi's in Bi₂Se₃ by over half."], "structure": {"cell": {"a": 11.203, "b": 4.461, "c": 7.269, "beta": 130.9}, "sites": [["Ca", "2a", 0, 0, 0], ["Ca", "2a", 0.1193, 0, 0.621], ["Ga", "2a", 0.3877, 0, 0.2057], ["Ga", "2a", 0.4208, 0, 0.6039], ["Ga", "2a", 0.7227, 0, 0.0247], ["Sn", "2a", 0.7226, 0, 0.4172]], "relaxed_in": "r²SCAN", "starting_structure": "a calculated one from the Alexandria database"}, "values": {"sites": {"Sn": {"isomer_shift_mm_per_s": 2.01, "quadrupole_splitting_mm_per_s": -0.64, "Vzz_1e21_V_per_m2": 7.48, "asymmetry": 0.41, "Vzz_axis": "towards a neighbouring Ga"}}}, "ground_state": {"method": "r²SCAN", "program": "dft", "energy_above_hull_meV_per_atom": 74, "magnetic_order": "none"}, "notes_on_the_results": {"notes": ["By Löwdin's projections, Sn's valence shell holds 1.30 s and 2.81 p electrons, of which the p orbital along the axis of Vzz holds 0.87 electrons, and the two across it 0.97 each on average. These counts move charge from anions to cations, so they compare only between sites with like neighbours, and to about 0.03 electron. In our tests an imbalance of under 0.2 electron followed the gradient poorly. In a few test crystals an s electron was worth about +3.6 mm/s of shift, and a p electron −0.4."]}, "run_times": {"this_property": ["r²SCAN single point with electric field gradients, 2 runs (6 atoms): 18 s (1,440 k-points) and 34 s (2,880 k-points) on 16 vCPUs (AMD EPYC).", "r²SCAN single point (6 atoms, 672 k-points): 44 s on 4 vCPUs (AMD EPYC).", "Together these used 17 vCPU-minutes."]}}